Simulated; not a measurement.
{"formula": "Cd(NH3)2S", "space_group": "C2/c", "property": "band gap", "method": {"name": "HSE06, without phonons or spin–orbit coupling, but for the values that name the coupling", "program": "dft", "known_error": "In our tests on 150 semiconductors to which it gave 1 to 4 eV, HSE06 missed the measured gap by 0.3 eV on average, and was up to about 1 eV too narrow in ionic ones."}, "notes": ["HSE06's band edges were sought on its k-mesh, at points where the ground state's bands lie at or near their edges, and where its own levels pointed to a narrower gap. So a place that symmetry doesn't fix is usually taken from those bands, and is only rough.", "Coordinates of k are in the reciprocal axes of the conventional cell."], "structure": {"cell": {"a": 10.157, "b": 7.059, "c": 5.67, "beta": 81.79}, "sites": [["Cd", "4e", 0, 0.1641, 0.25], ["N", "8f", 0.1694, 0.387, 0.1828], ["H", "8f", 0.1269, 0.4818, 0.7152], ["H", "8f", 0.2031, 0.3841, 0.0058], ["H", "8f", 0.2476, 0.1253, 0.7343], ["S", "4e", 0, 0.8131, 0.25]], "relaxed_in": "r²SCAN+rVV10", "starting_structure": "a calculated one from the Alexandria database"}, "values": {"band_gap_eV": 2.91, "gap_type": "indirect", "valence_top_at": "near k = (0.44, 0.5, 0.46)", "conduction_bottom_at": "Γ", "least_direct_gap_eV": 3.56, "least_direct_gap_at": "Γ", "band_gap_with_spin_orbit_eV": 2.91}, "ground_state": {"method": "r²SCAN+rVV10", "program": "dft", "energy_above_hull_meV_per_atom": 38, "band_gap_eV": 2.24, "magnetic_order": "none"}, "notes_on_the_results": {"notes": ["Spin–orbit coupling doesn't change the gap in r²SCAN on this structure, and so is taken not to change HSE06's."]}, "run_times": {"this_property": ["HSE06 single point with band energies (20 atoms, 50 k-points, bands at 4 k-points): 22 s on 16 vCPUs (Intel Xeon).", "r²SCAN single point (20 atoms, 48 k-points): 5 s on 4 vCPUs (AMD EPYC).", "r²SCAN single point (20 atoms, 192 k-points): 5 s on 16 vCPUs (AMD EPYC).", "r²SCAN single point with band energies (20 atoms, 48 k-points, bands at 89 k-points): 16 s on 16 vCPUs (Intel Xeon).", "r²SCAN single point with band energies, 2 runs (20 atoms, 48 k-points): 6 s (bands at 15 k-points) and 13 s (bands at 12 k-points) on 4 vCPUs.", "r²SCAN+SOC single point with band energies (20 atoms, 48 k-points, with a search for the band edges over many further k-points): 10 s on 16 vCPUs (Intel Xeon).", "Together these used 16 vCPU-minutes.", "Of these, the runs added for a study of the band edges with spin–orbit coupling (methods run: r²SCAN, r²SCAN+SOC) used 9.9 vCPU-minutes.", "A calculation may also rest on runs that weren't added for it."]}}